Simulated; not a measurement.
{"formula": "MgInAlF6", "space_group": "P312", "property": "relaxed structure and formation energy", "method": {"name": "r²SCAN", "program": "dft", "known_error": "On oxides and halides in our tests, it missed measured formation enthalpies by 0.07 eV per atom and volumes by 1% on average. Its competing phases and elements may have used any of our builds. Put on one zero, their energies agreed within 0.13 meV per atom in nine of ten, but about one magnetic run in fifty ended in another state."}, "notes": ["A learned potential took the relaxation's first steps, and DFT finished it. No distortion of lower symmetry was looked for, except any that an order of spins or orbitals brings, so the crystal may be unstable against one.", "The hull is built from a list of measured and predicted phases of these elements, in the same method. Most of those were relaxed by a learned potential and then loosely by DFT, which in a few left the potential's cell as it was.", "Our list of phases has no other structure of this formula, so none was compared.", "The gap of a halide in r²SCAN is typically 25 to 35% too narrow, by our tests."], "values": {"formation_energy_eV_per_atom": -3.365, "energy_above_hull_meV_per_atom": 49, "cohesive_energy_eV_per_atom": 4.81, "band_gap_eV": 4.22, "gap_is_direct": false, "least_direct_gap_eV": 4.4, "density_g_per_cm3": 3.42, "volume_Å3_per_atom": 15.1, "magnetic_order": "none", "dimensions_of_bonding": 3, "is_polar": false, "nearest_neighbours_Å": {"Al–F": 1.82, "Mg–F": 1.99, "In–F": 2.77}, "neighbours": {"Mg": "6 F at 1.99 Å [MgF₆ octahedron, angles 74 to 96°]", "In": "6 F at 2.77 Å", "Al": "6 F at 1.82 Å [AlF₆ octahedron, angles 83 to 95°]", "F": "1 Al at 1.82 Å, 1 Mg at 1.99 Å and 1 In at 2.77 Å"}, "shortest_distances_of_other_pairs_Å": {"Mg–Al": 2.95}, "lowest_mixture_of_other_formulas": [{"formula": "AlF3", "space_group": "R-3c", "share_of_atoms": 0.444, "formation_energy_eV_per_atom": -3.87, "structure_is_from": "the Materials Project"}, {"formula": "MgF2", "space_group": "P4_2/mnm", "share_of_atoms": 0.333, "formation_energy_eV_per_atom": -3.835, "structure_is_from": "the Materials Project"}, {"formula": "InF2", "space_group": "C2/c", "share_of_atoms": 0.167, "formation_energy_eV_per_atom": -2.498, "structure_is_from": "Alexandria"}, {"formula": "In", "share_of_atoms": 0.056}], "energy_above_that_mixture_meV_per_atom": 49}, "structure": {"cell": {"a": 5.108, "c": 6.015}, "sites": [["Mg", "1a", 0, 0, 0], ["In", "1d", "1/3", "2/3", 0.5], ["Al", "1e", "2/3", "1/3", 0], ["F", "6l", 0.3584, 0.0568, 0.8297]], "relaxed_in": "r²SCAN", "before_relaxation": {"source": "a calculated one from the Alexandria database", "space_group": "P312", "cell": {"a": 5.206, "c": 6.03}, "sites": [["Mg", "1a", 0, 0, 0], ["In", "1d", "1/3", "2/3", 0.5], ["Al", "1e", "2/3", "1/3", 0], ["F", "6l", 0.3589, 0.0601, 0.8278]]}}, "notes_on_the_results": {"notes": ["Through its 6 F, Mg shares edges with 3 Al, and corners with 6 In. Through its 6 F, In shares corners with 6 Mg and 6 Al. Through its 6 F, Al shares edges with 3 Mg, and corners with 6 In.", "The formation energy is relative to hcp Mg, tetragonal In, fcc Al and F₂ molecules.", "No moments survive from a start with parallel spins.", "The band gap is indirect, from a point near k = (0.33, 0.33, 0.17) to M. The least direct gap lies at M. Here k is in the reciprocal axes of the conventional cell."]}, "run_times": {"relaxation_and_ground_state": ["The learned potential PET-MAD, first guess at the structure, which DFT may not use (9 atoms): 14 s on 4 vCPUs (Intel Xeon).", "r²SCAN single point (9 atoms, 81 k-points, spin-polarised): 12 s on 4 vCPUs (AMD EPYC).", "r²SCAN relaxation (9 atoms, 81 k-points, 7 steps): 12 s on 4 vCPUs (AMD EPYC).", "r²SCAN relaxation (9 atoms, 294 k-points, 2 steps): 9 s on 16 vCPUs (AMD EPYC).", "r²SCAN single point with band energies, 3 runs (9 atoms, 81 k-points): from 8 s (bands at 21 k-points) to 14 s (bands at 68 k-points) on 4 vCPUs (AMD EPYC), summing to 32 s.", "Together these used 7.1 vCPU-minutes."]}}